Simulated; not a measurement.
{"material": "amorphous SiO₂/largely crystalline HfO₂ with an oxide layer of 75% B and 25% Ga", "family": "dipole layers between amorphous silica and largely crystalline hafnia", "design": {"dopant": "B", "codopant": "Ga", "share": 25}, "added_cations_1e14_per_cm2": {"B": 5.44, "Ga": 1.81}, "method": "Learned potentials made this structure. NEP89 quenched the two films, and PET-MAD relaxed them, and then, with every mass set to 25 u, melted the middle of the stack at 5000 K, held it at 3200 K for 4.5 ps, cooled it to 1400 K in 9 ps and then to 100 K, and relaxed it. r²SCAN at 500 eV (PAW, Γ point, dipole correction) then relaxed it for up to 12 steps, towards 0.12 eV/Å. Atoms tagged 0 stayed where the potentials put them, and those tagged 2 moved as one body. The undoped stacks' and crystalline oxides' values were calculated beforehand in the DFT code, with the same PAW files. A threshold shift is the vacuum step of a blank, which is the same stack with a layer of HfO₂, less this stack's.", "check_against_measurements": "This method missed its check: for six elements, differences between mean shifts were 0.32 V off, where 0.25 was allowed and predicting no change gives 0.44. That supports a large change's direction, and not its size. The other quantities are unchecked. No measured shift was compared for B. No measured shift was compared for Ga.", "limits": "There is no silicon channel, gate metal or fixed charge, and the layer was put at the interface by hand. The potentials have no explicit long-range electrostatics. PET-MAD's energies favour large dipoles more than r²SCAN's do, so it probably exaggerates differences between layers. The slab's free faces can set its gap. The melt's height is fixed by an assumed volume for each oxide, which the added thickness mostly repeats.", "note": "This is one small glass. Its step scatters from glass to glass by 0.6 to 1.2 V, depending on the layer, so only the mean of many is a prediction. A state's shares are as the DFT code divides it among the atoms, and another division would give other shares.", "zero_of_the_shifts": "The blank only adds HfO₂ to HfO₂, which should shift nothing, yet its vacuum step lies 0.26 ± 0.05 V from that of the stack with no layer, for an unknown cause. So the zero of these shifts is unsure by about that much, and those from the blank were mostly more negative than the measured ones.", "threshold_shift_of_all_cells_V": {"mean": 0.026, "standard_error": 0.08, "cells": 128, "mean_from_the_stack_with_no_layer": 0.29}, "r2SCAN": {"vacuum_step_hafnia_less_silica_eV": -1.934, "slab_gap_eV": 3.938, "highest_filled_state_shares": {"O": 0.95, "Si": 0.0, "Hf": 0.05, "B": 0.0, "Ga": 0.0}, "lowest_empty_state_shares": {"O": 0.4, "Si": 0.0, "Hf": 0.59, "B": 0.01, "Ga": 0.0}, "threshold_shift_V": 0.644, "largest_force_left_eV_per_angstrom": 0.111, "dopants": {"B": {"effective_coordination_number": 2.95, "oxygen_bond_angstrom": 1.371, "share_of_its_oxygens_on_Si": 0.22, "share_of_its_oxygens_on_Hf": 0.67}, "Ga": {"effective_coordination_number": 3.91, "oxygen_bond_angstrom": 1.833, "share_of_its_oxygens_on_Si": 0.29, "share_of_its_oxygens_on_Hf": 0.43}}, "Si_O_Si_bridges": 43, "oxygens_on_one_Si": 10, "O_O_bonds": 0}, "structure_from_the_learned_potentials": {"cell_angstrom": [10.5, 10.5, 29.0], "elements": "O Si O Si O O O Si Si Si Si O O O O O O O Si O O O O O O O O Si Si O O O Si Si Si Si O O O O O Si O Si Si O O Si O O O Si Si Si O O Si O O O O O O O O O O Si Si O O Si O O O Hf Hf O O O O Hf Hf O O Hf O O O Hf Hf O Hf O O O O O O Hf Hf Hf O Hf Hf O O O O O O O O O Hf Hf Hf O O O O Hf Hf O O O Hf O O Hf O Hf Hf O Hf O O O O Hf O O O O B O Ga B O O O O O O B O B O O B B O Ga O", "tags": "00011100100010000111001100100010110000110000111000011111110011111011111012211122112222122111112111222211121111111112222122222211112121212212222211111111111111111111", "positions_angstrom": [[5.39, 8.342, 5.94], [2.246, 3.444, 6.024], [2.34, 6.485, 8.008], [2.107, 8.651, 11.773], [9.108, 5.278, 10.755], [5.778, 9.746, 12.711], [1.194, 2.421, 5.306], [0.856, 8.887, 6.522], [7.804, 4.51, 10.196], [4.861, 2.137, 6.638], [2.404, 6.354, 6.379], [0.125, 1.775, 7.631], [9.751, 10.159, 10.423], [1.341, 10.381, 6.085], [5.27, 7.155, 8.255], [6.27, 3.005, 6.65], [5.158, 4.375, 8.498], [3.139, 3.59, 10.082], [0.491, 0.646, 10.908], [5.785, 7.146, 12.579], [3.773, 2.955, 5.731], [7.704, 4.504, 8.534], [7.187, 0.186, 14.623], [1.364, 5.262, 11.105], [3.962, 6.274, 6.01], [1.108, 8.76, 8.12], [2.307, 7.88, 10.36], [6.443, 4.4, 7.503], [5.823, 9.786, 6.553], [7.312, 9.922, 5.964], [7.267, 0.487, 10.363], [1.628, 7.661, 5.784], [5.535, 5.626, 12.08], [6.787, 1.864, 11.058], [0.986, 2.712, 8.611], [5.941, 8.342, 9.111], [6.418, 5.698, 6.511], [5.719, 9.681, 8.182], [1.653, 10.14, 11.427], [1.095, 7.905, 12.8], [4.353, 1.982, 8.189], [0.433, 1.247, 6.128], [5.031, 0.62, 6.08], [8.786, 10.09, 6.517], [0.366, 8.784, 16.354], [5.078, 8.499, 10.453], [3.519, 8.586, 12.546], [1.553, 7.498, 9.021], [9.752, 8.802, 6.254], [9.444, 0.815, 5.665], [1.853, 4.984, 5.688], [2.781, 4.514, 11.38], [0.085, 5.274, 10.115], [5.053, 8.49, 12.062], [10.487, 1.54, 12.14], [2.581, 3.77, 12.776], [5.948, 0.538, 13.639], [5.414, 2.454, 10.448], [0.121, 3.906, 9.258], [8.699, 10.322, 8.133], [7.535, 8.499, 9.566], [6.533, 5.266, 10.86], [5.679, 4.671, 13.364], [0.183, 6.681, 9.336], [1.223, 1.61, 9.805], [2.088, 3.343, 7.622], [2.832, 3.962, 15.578], [8.326, 9.971, 9.652], [4.493, 3.126, 9.319], [7.901, 2.991, 10.748], [6.477, 1.704, 12.643], [5.295, 6.881, 6.653], [0.708, 2.624, 18.033], [7.776, 0.534, 23.69], [7.448, 9.284, 21.876], [5.632, 6.924, 18.446], [7.286, 9.539, 19.223], [5.339, 9.042, 18.321], [10.216, 0.539, 23.639], [4.919, 9.291, 21.68], [0.568, 7.525, 17.365], [4.213, 4.049, 16.791], [1.085, 4.034, 22.165], [2.525, 4.033, 23.692], [4.966, 7.539, 23.638], [8.921, 5.785, 23.265], [8.437, 3.505, 19.277], [7.776, 4.034, 23.694], [2.198, 2.284, 21.878], [9.827, 2.146, 19.679], [8.678, 6.831, 17.34], [0.316, 10.179, 17.258], [8.642, 0.144, 15.821], [7.288, 0.176, 17.452], [2.526, 0.534, 23.691], [4.664, 0.915, 14.555], [8.93, 8.313, 18.81], [0.906, 0.666, 19.932], [7.448, 2.286, 21.878], [3.67, 5.784, 23.266], [3.671, 9.283, 23.265], [6.335, 4.036, 22.167], [0.981, 7.54, 20.016], [2.143, 6.823, 18.531], [0.132, 9.308, 19.401], [2.198, 9.284, 21.877], [3.505, 2.869, 18.338], [6.01, 2.219, 17.789], [9.3, 5.178, 16.488], [3.771, 7.327, 19.594], [9.897, 1.393, 14.992], [6.188, 3.938, 19.926], [6.518, 7.778, 20.067], [1.572, 4.964, 18.2], [5.004, 2.206, 19.549], [1.084, 0.535, 22.166], [8.922, 2.285, 23.267], [10.216, 4.04, 23.636], [10.17, 2.292, 21.681], [3.549, 0.766, 19.576], [7.776, 7.534, 23.691], [1.086, 7.535, 22.163], [8.921, 9.284, 23.266], [2.525, 7.533, 23.69], [10.17, 9.294, 21.68], [10.169, 5.793, 21.68], [4.035, 9.315, 19.751], [2.268, 9.32, 18.607], [8.939, 0.305, 19.562], [9.188, 3.509, 15.463], [2.198, 5.783, 21.877], [2.188, 1.006, 18.063], [6.335, 7.535, 22.166], [6.882, 7.414, 16.972], [6.335, 0.534, 22.165], [0.796, 3.708, 20.042], [7.448, 5.784, 21.879], [10.217, 7.54, 23.636], [4.081, 5.895, 17.558], [3.671, 2.284, 23.267], [4.92, 2.29, 21.683], [4.966, 4.039, 23.638], [4.966, 0.536, 23.638], [4.919, 5.793, 21.682], [6.416, 4.267, 14.442], [2.352, 1.123, 14.041], [0.743, 1.856, 13.727], [7.365, 4.341, 19.263], [9.26, 8.629, 15.972], [7.744, 3.964, 14.286], [3.043, 0.914, 16.32], [5.835, 4.157, 15.67], [1.265, 8.708, 15.034], [4.014, 5.567, 11.517], [1.346, 7.619, 14.115], [7.346, 5.556, 18.608], [1.11, 3.826, 18.731], [8.165, 2.117, 16.688], [6.127, 0.511, 20.059], [7.09, 1.565, 17.352], [3.322, 0.99, 14.947], [1.62, 6.405, 14.602], [1.878, 4.652, 14.209], [0.324, 3.638, 14.307]]}, "structure_after_r2SCAN": {"cell_angstrom": [10.5, 10.5, 29.0], "elements": "O Si O Si O O O Si Si Si Si O O O O O O O Si O O O O O O O O Si Si O O O Si Si Si Si O O O O O Si O Si Si O O Si O O O Si Si Si O O Si O O O O O O O O O O Si Si O O Si O O O Hf Hf O O O O Hf Hf O O Hf O O O Hf Hf O Hf O O O O O O Hf Hf Hf O Hf Hf O O O O O O O O O Hf Hf Hf O O O O Hf Hf O O O Hf O O Hf O Hf Hf O Hf O O O O Hf O O O O B O Ga B O O O O O O B O B O O B B O Ga O", "tags": "00011100100010000111001100100010110000110000111000011111110011111011111012211122112222122111112111222211121111111112222122222211112121212212222211111111111111111111", "positions_angstrom": [[5.39, 8.342, 5.94], [2.246, 3.444, 6.024], [2.34, 6.485, 8.008], [2.199, 8.65, 11.743], [9.115, 5.268, 10.765], [5.986, 9.612, 12.73], [1.194, 2.421, 5.306], [0.856, 8.887, 6.522], [7.823, 4.483, 10.194], [4.861, 2.137, 6.638], [2.404, 6.354, 6.379], [0.125, 1.775, 7.631], [9.782, 10.12, 10.41], [1.341, 10.381, 6.085], [5.27, 7.155, 8.255], [6.27, 3.005, 6.65], [5.158, 4.375, 8.498], [3.166, 3.559, 10.079], [0.536, 0.602, 10.871], [5.799, 7.052, 12.623], [3.773, 2.955, 5.731], [7.704, 4.504, 8.534], [7.425, 0.114, 14.594], [1.379, 5.198, 11.145], [3.962, 6.274, 6.01], [1.108, 8.76, 8.12], [2.358, 7.839, 10.35], [6.443, 4.4, 7.503], [5.823, 9.786, 6.553], [7.312, 9.922, 5.964], [7.289, 0.457, 10.337], [1.628, 7.661, 5.784], [5.566, 5.526, 12.144], [6.839, 1.836, 11.032], [0.986, 2.712, 8.611], [5.941, 8.342, 9.111], [6.418, 5.698, 6.511], [5.719, 9.681, 8.182], [1.74, 10.121, 11.343], [1.187, 7.95, 12.803], [4.353, 1.982, 8.189], [0.433, 1.247, 6.128], [5.031, 0.62, 6.08], [8.786, 10.09, 6.517], [0.736, 8.64, 16.411], [5.128, 8.455, 10.481], [3.605, 8.612, 12.538], [1.553, 7.498, 9.021], [9.752, 8.802, 6.254], [9.444, 0.815, 5.665], [1.853, 4.984, 5.688], [2.797, 4.438, 11.392], [0.103, 5.256, 10.144], [5.142, 8.425, 12.086], [10.567, 1.453, 12.144], [2.602, 3.625, 12.759], [6.152, 0.43, 13.624], [5.46, 2.446, 10.449], [0.121, 3.906, 9.258], [8.699, 10.322, 8.133], [7.547, 8.478, 9.548], [6.542, 5.185, 10.902], [5.762, 4.578, 13.43], [0.204, 6.676, 9.387], [1.241, 1.608, 9.794], [2.088, 3.343, 7.622], [2.753, 3.902, 15.598], [8.35, 9.938, 9.642], [4.524, 3.112, 9.32], [7.958, 2.957, 10.722], [6.585, 1.624, 12.621], [5.295, 6.881, 6.653], [1.165, 2.455, 18.113], [8.201, 0.338, 23.74], [7.872, 9.088, 21.927], [6.024, 6.746, 18.46], [7.711, 9.336, 19.258], [5.757, 8.835, 18.331], [10.641, 0.343, 23.689], [5.344, 9.094, 21.73], [0.965, 7.348, 17.387], [4.109, 4.076, 16.839], [1.51, 3.838, 22.216], [2.95, 3.837, 23.742], [5.391, 7.342, 23.689], [9.346, 5.588, 23.316], [8.866, 3.334, 19.339], [8.2, 3.838, 23.744], [2.623, 2.088, 21.928], [10.253, 1.967, 19.727], [9.085, 6.642, 17.384], [0.748, 9.999, 17.36], [8.941, -0.038, 15.719], [7.75, -0.102, 17.462], [2.95, 0.337, 23.742], [4.866, 0.772, 14.528], [9.348, 8.102, 18.881], [1.326, 0.468, 19.986], [7.873, 2.089, 21.928], [4.095, 5.587, 23.317], [4.096, 9.086, 23.315], [6.76, 3.839, 22.217], [1.387, 7.353, 20.078], [2.592, 6.74, 18.587], [0.533, 9.114, 19.469], [2.622, 9.088, 21.927], [3.924, 2.683, 18.328], [6.494, 1.91, 17.932], [9.612, 4.96, 16.516], [4.209, 7.146, 19.699], [10.18, 1.255, 14.967], [6.609, 3.743, 19.975], [6.909, 7.6, 20.101], [2.177, 4.75, 18.274], [5.409, 2.021, 19.562], [1.509, 0.338, 22.216], [9.346, 2.088, 23.317], [10.641, 3.843, 23.686], [10.595, 2.095, 21.732], [3.966, 0.567, 19.556], [8.201, 7.338, 23.741], [1.51, 7.338, 22.214], [9.346, 9.088, 23.316], [2.95, 7.336, 23.74], [10.594, 9.097, 21.73], [10.594, 5.597, 21.73], [4.504, 9.139, 19.803], [2.709, 9.065, 18.655], [9.341, 0.13, 19.631], [9.347, 3.344, 15.446], [2.623, 5.586, 21.927], [2.566, 0.789, 18.08], [6.76, 7.338, 22.216], [7.308, 7.226, 17.008], [6.759, 0.337, 22.215], [1.217, 3.568, 20.096], [7.873, 5.587, 21.93], [10.641, 7.343, 23.686], [4.368, 5.975, 17.483], [4.095, 2.087, 23.318], [5.345, 2.094, 21.733], [5.39, 3.842, 23.688], [5.391, 0.34, 23.688], [5.344, 5.597, 21.732], [6.406, 4.117, 14.549], [2.552, 1.066, 14.029], [0.96, 1.811, 13.648], [7.78, 4.156, 19.313], [9.632, 8.488, 16.024], [7.738, 3.783, 14.493], [3.285, 0.763, 16.292], [5.73, 3.99, 15.733], [1.582, 8.626, 15.055], [4.03, 5.472, 11.62], [1.52, 7.59, 14.083], [7.749, 5.377, 18.667], [1.588, 3.648, 18.802], [8.569, 1.875, 16.739], [6.499, 0.261, 20.117], [7.54, 1.285, 17.431], [3.53, 0.871, 14.915], [1.739, 6.343, 14.498], [1.905, 4.585, 14.157], [0.356, 3.569, 14.172]]}, "run_times": ["melt and quench of 2 cells with the learned potential PET-MAD, 64 runs (164 atoms): 2,203 to 5,410 s each on 4 vCPUs (AMD EPYC, Intel Xeon).", "r²SCAN relaxation, 128 runs (164 atoms): 99 to 746 s each on 16 vCPUs (AMD EPYC, Intel Xeon).", "HSE06 single point, 4 runs (164 atoms): 382 to 985 s each on 16 vCPUs (AMD EPYC, Intel Xeon)."]}